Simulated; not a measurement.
{"formula": "Li2Mn3TeO8", "space_group": "C2/c", "property": "altermagnetism and spin splitting", "method": {"name": "r²SCAN+U (U = 1.7 eV on Mn)", "program": "dft", "known_error": "Its classing of a given order agreed with a second analysis for all 137 antiferromagnets in our tests, and r²SCAN overstated the largest splitting by 40% in the one metal that we set against photoemission (Yang et al., arXiv:2405.12575)."}, "notes": ["The remaining notes are on the crystal's structure and ground state.", "In our tests on oxides, the gap in r²SCAN with a U missed measured ones by 0.5 eV on average, and was about as often too wide as too narrow.", "r²SCAN+U can choose the wrong magnetic order, or give one to a crystal that really has none."], "values": {"is_altermagnet": true, "largest_spin_moment_within_a_sphere_μB": 4.14, "wave_type": "d", "mean_splitting_in_the_top_1_eV_of_filled_states_eV": 0.079, "mean_splitting_in_the_bottom_1_eV_of_empty_states_eV": 0.088, "largest_splitting_in_those_filled_states_eV": 0.299, "is_clearly_below_other_sorts_of_order": true, "best_other_order_less_best_altermagnet_meV_per_magnetic_atom": 1.2}, "structure": {"cell": {"a": 10.39, "b": 6.013, "c": 10.803, "beta": 109.83}, "sites": [["Li", "8f", 0.1845, 0.2406, 0.2905], ["Mn", "4a", 0, 0, 0], ["Mn", "4b", 0, 0.5, 0], ["Mn", "4c", 0.25, 0.25, 0], ["Te", "4e", 0, 0.7291, 0.25], ["O", "8f", 0.107, 0.2714, 0.6325], ["O", "8f", 0.1161, 0.0448, 0.8621], ["O", "8f", 0.117, 0.4904, 0.8634], ["O", "8f", 0.123, 0.271, 0.0906]], "relaxed_in": "r²SCAN+U (U = 1.7 eV on Mn)", "starting_structure": "a calculated one from the Materials Project"}, "ground_state": {"method": "r²SCAN+U", "program": "dft", "energy_above_hull_meV_per_atom": 26, "magnetic_order": "antiferromagnetic"}, "notes_on_the_results": {"notes": ["In the calculated order, spins are opposed in all of the Mn1–Mn3 pairs at 3.00 Å and in none of the Mn2–Mn3 pairs at 3.00 Å. An element's sites are numbered as they come in the structure. The real crystal's pattern can be another.", "It is an altermagnet, of d-wave type. No translation or inversion takes one spin's atoms to the other's, but a twofold rotation does. So the two spins' bands are split, with a sign that changes across two surfaces through Γ. Of the orders that were searched, the best that isn't an altermagnet lies 1.2 meV per Mn higher. That compares the best order of each sort on the structure and k-points of the search's rougher runs, and so leaves out what each gains by relaxing. The two oppose about the same shares of the near pairs of spins, so a list of orders by those shares may show them as one. An order that alternates from cell to cell is no altermagnet. For each of the 5 distinct ways to double the cell, the one that is most like this order was also run, with no atom moved from this order's own relaxed structure. The lowest of those, which alternates across the (001) planes, lies 1.2 meV per Mn higher. The energy that is given for the best other order counts the lowest of the doubled cells too.", "The splittings leave out spin–orbit coupling, and are between each band and the same band of the other spin at its k-point. A mean splitting is over a mesh of 251 k-points that is skewed to keep off the planes where symmetry allows no splitting. The largest splitting found in the top 1 eV of the filled states is 0.30 eV, between −0.35 and −0.05 eV from the valence top, at the zone-boundary point k = (0.5, 0.5, 0). Bands are paired in order of energy, which understates a splitting where they cross. Here k is in the reciprocal axes of the conventional cell.", "The remaining notes are on the crystal's structure and ground state.", "Another structure of this formula, one from the Materials Project in space group Cmc2_1, lies 17 meV per atom below the crystal."]}, "run_times": {"this_property": ["r²SCAN+U single point with band energies (28 atoms, 108 k-points, bands at 125 k-points, spin-polarised): 95 s on 16 vCPUs (Intel Xeon).", "r²SCAN+U single point, 6 runs (spin-polarised): from 32 s to 3.1 min (both of those: 56 atoms, 60 k-points) on 16 vCPUs, summing to 9.8 min.", "Together these used 3.0 vCPU-hours."]}}